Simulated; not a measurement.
{"formula": "CoNi", "space_group": "Pmma", "property": "magnetocrystalline anisotropy and orbital moments", "method": {"name": "r²SCAN with spin–orbit coupling, in the projected form, by second variation, summed by tetrahedra", "program": "dft", "known_error": "On 20 ferromagnetic metals in our tests, given their measured structures and orders, it had the measured easy direction for 16 and the anisotropy constant within a factor of two for 10, but another order can reverse its sign. r²SCAN has no unique form for spins that can tilt. On 60 random magnets with small cells, in the DFT code but with smearing, older PAW data and coarser k-meshes, the spin–orbit part in its multicollinear form, which we trust less, differed from the projected form's by a median of 21%, and had the other sign for 6. In the projected form, second variation came within 10% of self-consistent runs for 56 of the 58 of those that had both."}, "notes": ["The anisotropy field is 2K/M, the magnetic hardness is √(K/μ₀M²), and the bound on the energy product is for a coercivity as large as that field.", "The anisotropy is for 0 K, and includes the dipolar energy. We haven't tested the orbital moments against measurements.", "The remaining notes are on the crystal's structure and ground state.", "r²SCAN can give a metal moments that are too large, or that the real one lacks, and can choose the wrong order."], "values": {"anisotropy_constant_MJ_per_m3": 0.56, "anisotropy_energy_meV_per_magnetic_atom": 0.037, "easy_axis": "c", "hard_axis": "b", "direction_is_clear_of_the_k_point_error": true, "anisotropy_field_T": 0.98, "magnetic_hardness_parameter": 0.59, "bound_on_the_energy_product_kJ_per_m3": 407, "spin_magnetisation_T": 1.43, "orbital_moments_μB": {"spins along c": {"Co": 0.076, "Ni": 0.044}, "spins along a": {"Co": 0.073, "Ni": 0.044}}}, "measured": ["Measured on Co0.5Ni0.5 (alloy, Fm-3m): magnetic anisotropy constant -0.0108 MJ/m³ (293 K, K1; composition in %).", "Measured on Co0.5Ni0.5 (alloy, fcc, Fm-3m): saturation moment per atom 1.173 μB (298 K).", "Measured on NiCo (Fm-3m): saturation moment per atom 1.2 μB (extrapolated to 0 K and infinite field, magnetic induction)."], "structure": {"cell": {"a": 4.007, "b": 2.437, "c": 4.353}, "sites": [["Co", "2e", 0.25, 0, 0.1585], ["Ni", "2f", 0.25, 0.5, 0.6584]], "relaxed_in": "r²SCAN", "starting_structure": "a calculated one from the Alexandria database"}, "ground_state": {"method": "r²SCAN", "program": "dft", "energy_above_hull_meV_per_atom": 0, "magnetic_order": "ferromagnetic"}, "notes_on_the_results": {"notes": ["Spin–orbit coupling is added to the collinear state by second variation. In r²SCAN the spin moments within atomic spheres are Co 2.03, Ni 0.79 μB. The magnetic atoms are taken to be those of Co and Ni.", "The easiest direction is c. Spins along a cost 0.0370 meV per magnetic atom more, and along b, the hardest, 0.0448. The barrier between the first two is K = 0.56 MJ/m³, to within about 0.04 from the k-points and how they are summed.", "In meV per magnetic atom, the energy along a less that along c is made of +0.0356 from spin–orbit coupling in second variation with smearing, +0.0046 from removing the smearing and −0.0033 from the dipolar fields between the atoms (without a sample's shape). Half the change in each element's spin–orbit energy is Co +0.0475, Ni −0.0117. That splits what two elements cause together equally between them, and would add up to the first part if second order were exact.", "Orbital moments are means over a site's atoms, projected on orthogonalised (Löwdin) atomic orbitals, in second variation, and positive where parallel to the atom's spin.", "The dipolar part is summed over the spin density of the run without spin–orbit coupling. It leaves out each atom's field on itself, taking an atom to be all the points that lie nearest to it.", "In its projected form, r²SCAN sees the spin density only along the direction that is being tested, so a tilt of the spins away from that direction has no exchange field.", "The finest k-mesh has 8,192 points. The directions' energies are summed on it by tetrahedra, which have no smearing but converge more slowly with the k-mesh. The density, the spin and orbital moments and the elements' shares have a Gaussian smearing of 0.1 eV. The PAW data and the cutoff, of 561 eV, are the defaults of the DFT code."]}, "run_times": {"this_property": ["r²SCAN single point (4 atoms, 1,024 k-points, spin-polarised): 15 s on 4 vCPUs (Intel Xeon).", "NumPy and SciPy, dipolar sum over the spin density: 1 s on 4 vCPUs (Intel Xeon).", "r²SCAN single point with force-theorem magnetic anisotropy, continued from the converged state (4 atoms, 1,024 k-points, 8,192-point k-mesh for the non-self-consistent bands, spin-polarised): 1.7 min on 4 vCPUs (Intel Xeon).", "Together these used 8.0 vCPU-minutes."]}}